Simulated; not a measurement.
{"formula": "AgGe2SbTe4", "space_group": "Fmm2", "property": "orbital make-up of the electronic states", "method": {"name": "r²SCAN+rVV10, with Löwdin's projections of the states", "program": "our DFT code", "known_error": "In our tests on 61 crystals, our DFT code and VASP agreed within 0.05 eV on a centre and 1 point on a share nine times in ten, but another choice of orbitals often changes a share by 10 to 60% of itself, and typically moves a centre by 0.1 eV, or by 0.3 for an early metal's d and 0.7 for a metal's p."}, "notes": ["Our DFT code projects the states on free atoms' orbitals, made orthogonal by Löwdin's method, and our own script averages over energy, so counts and shares are approximate.", "A shell's centre is the mean energy of the middle 80% of its filled states, over all its element's atoms, and its marks are the means around their 10% and 90% points. Its count includes its share of the bonds, so a formally empty shell has one too.", "Energies are from the Fermi level, and states are counted down to −12 eV, or −17 for Ge 4s, Ge 4p, Sb 5s, Sb 5p, Te 5s and Te 5p. A shell may have gaps between its marks, so its centre is a mean and needn't be a level. Weight in a distant band can pull a mark far out, and the centre too.", "Densities of states are of both spins, and are converged to about 5%, except beside narrow peaks and in dips. Those at the Fermi level are averaged over about 0.1 eV, so beside a steep edge they take in its tail.", "The rest of the states lies in shells that aren't named, such as most elements' outer s, or in no orbital, as between the atoms. Most metals' empty p shells aren't projected on, so their neighbours' counts and shares take in part of that weight.", "These states are calculated without spin–orbit coupling, which would split Sb 5p and Te 5p.", "The remaining notes are on the crystal's structure and ground state.", "r²SCAN+rVV10 puts Cu's and Ag's filled d levels too high, so such a compound's gap is typically 0.6 to 1.1 eV too narrow, and can close."], "values": {"filled_shells": {"Ag 4d": {"electrons_per_atom": 9.9, "centre_eV": -4.31, "lower_mark_eV": -5.0, "upper_mark_eV": -3.0}, "Ge 4s": {"electrons_per_atom": 1.9, "centre_eV": -7.71, "lower_mark_eV": -11.4, "upper_mark_eV": -1.7}, "Ge 4p": {"electrons_per_atom": 2.2, "centre_eV": null, "lower_mark_eV": null, "upper_mark_eV": -1.4}, "Sb 5s": {"electrons_per_atom": 1.9, "centre_eV": -9.48, "lower_mark_eV": -13.1, "upper_mark_eV": -2.8}, "Sb 5p": {"electrons_per_atom": 2.8, "centre_eV": null, "lower_mark_eV": null, "upper_mark_eV": -1.7}, "Te 5s": {"electrons_per_atom": 1.8, "centre_eV": -11.62, "lower_mark_eV": -13.0, "upper_mark_eV": -6.8}, "Te 5p": {"electrons_per_atom": 4.3, "centre_eV": -3.21, "lower_mark_eV": -6.7, "upper_mark_eV": -1.0}}, "states_at_the_fermi_level_per_eV_per_atom": 0.008, "mean_states_per_eV_per_atom_in_ranges_from_the_fermi_level": {"−1.5 to 0 eV": 0.4, "−0.3 to 0 eV": 0.05, "0 to 0.3 eV": 0.055, "0 to 1.5 eV": 0.4}, "shares_at_the_fermi_level_percent": {"Te 5p": 57, "Sb 5p": 15, "Ag 4d": 6, "Sb 5s": 6, "Ge 4p": 6, "Ge 4s": 4, "Te 5s": 3, "the rest": 3}, "states_at_the_fermi_level_per_eV_per_atom_of_its_element": {"Ag 4d": 0.004, "Ge 4s": 0.001, "Ge 4p": 0.002, "Sb 5s": 0.004, "Sb 5p": 0.009, "Te 5s": 0.0, "Te 5p": 0.009}}, "structure": {"cell": {"a": 8.433, "b": 12.033, "c": 8.742}, "sites": [["Ag", "4a", 0, 0, 0], ["Ge", "8b", 0.25, 0.25, 0.2328], ["Sb", "4a", 0, 0, 0.4901], ["Te", "8c", 0, 0.2452, 0.9448], ["Te", "8d", 0.2439, 0, 0.715]], "relaxed_in": "r²SCAN+rVV10", "starting_structure": "a calculated one from the Alexandria database"}, "ground_state": {"method": "r²SCAN+rVV10", "program": "our DFT code", "energy_above_hull_meV_per_atom": 40, "magnetic_order": "none"}, "notes_on_the_results": {"notes": ["Part of Ge 4p lies far down, among the s bands, which pull its lower mark down to −10.6 eV, and can pull its centre too, which comes out at −3.95 eV, so neither is given as a value.", "Part of Sb 5p lies far down, among the s bands, which pull its lower mark down to −9.9 eV, and can pull its centre too, which comes out at −4.26 eV, so neither is given as a value.", "Within 1.5 eV of the Fermi level the density of states, per eV and atom and averaged over about 0.1 eV, is highest (0.74) at +1.00 eV. Within 1.5 eV of the Fermi level it is lowest (0.005) at +0.05 eV."]}, "run_times": {"this_property": ["Our DFT code, r²SCAN+rVV10 single point with density of states (8 atoms, 7×7×7 k-mesh, 12×12×12 k-mesh for the density of states): 46 s on 16 vCPUs (AMD EPYC)."]}}